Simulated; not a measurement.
{"formula": "C7H11Cl3O", "space_group": "P-1", "property": "electric field gradients and quadrupole couplings", "method": {"name": "r²SCAN+rVV10", "program": "dft", "known_error": "In our tests on 74 crystals, 83 quadrupole couplings of various elements lay typically 10% from the measured ones, and within 25% four times in five, though small ones can be far off."}, "notes": ["The gradients are for atoms at rest. Vzz is the tensor's principal value of largest size. A coupling is the size of eQVzz/h, for the isotope's tabulated quadrupole moment Q (Stone, IAEA, INDC(NDS)-0833, 2021). A site's number counts its element's sites in the structure's order.", "Our tests had no ²H. Where water or a CH₃, NH₃ or NH₄ group turns, a measured coupling is an average, and can be far smaller.", "The remaining notes are on the crystal's structure and ground state.", "In a crystal of molecules, the gap in r²SCAN+rVV10 was typically 35 to 45% narrower than by G₀W₀ in our tests."], "structure": {"cell": {"a": 5.904, "b": 8.785, "c": 9.393, "alpha": 98, "beta": 100.53, "gamma": 99.05}, "sites": [["C", "2i", -0.0018, 0.3777, 0.3073], ["C", "2i", 0.0265, 0.6485, 0.8591], ["C", "2i", 0.0393, 0.1949, 0.0857], ["C", "2i", 0.2477, 0.3746, 0.3838], ["C", "2i", 0.2766, 0.1785, 0.1659], ["C", "2i", 0.3248, 0.2217, 0.3305], ["C", "2i", 0.4576, 0.1812, 0.7846], ["H", "2i", 0.0481, 0.5101, 0.6548], ["H", "2i", 0.0341, 0.1769, 0.9679], ["H", "2i", 0.0895, 0.8995, 0.8932], ["H", "2i", 0.0874, 0.4472, 0.1104], ["H", "2i", 0.1254, 0.7136, 0.6635], ["H", "2i", 0.2065, 0.6484, 0.9141], ["H", "2i", 0.2227, 0.1256, 0.3682], ["H", "2i", 0.2646, 0.3894, 0.503], ["H", "2i", 0.3669, 0.4732, 0.3621], ["H", "2i", 0.4874, 0.1246, 0.8806], ["H", "2i", 0.5092, 0.2231, 0.3753], ["O", "2i", 0.42, 0.129, 0.1019], ["Cl", "2i", 0.2215, 0.0584, 0.6534], ["Cl", "2i", 0.2853, 0.7941, 0.2879], ["Cl", "2i", 0.3825, 0.3645, 0.8399]], "relaxed_in": "r²SCAN+rVV10", "starting_structure": "a measured one from the Crystallography Open Database"}, "values": {"sites": {"C1": {"Vzz_1e21_V_per_m2": -0.46, "asymmetry": 0.44}, "C2": {"Vzz_1e21_V_per_m2": 0.81, "asymmetry": 0.65}, "C3": {"Vzz_1e21_V_per_m2": -0.68, "asymmetry": 0.37}, "C4": {"Vzz_1e21_V_per_m2": 0.83, "asymmetry": 0.55}, "C5": {"Vzz_1e21_V_per_m2": 5.76, "asymmetry": 0.21}, "C6": {"Vzz_1e21_V_per_m2": -0.6, "asymmetry": 0.42}, "C7": {"Vzz_1e21_V_per_m2": -4.58, "asymmetry": 0.03}, "H1": {"Vzz_1e21_V_per_m2": 2.77, "asymmetry": 0.02, "isotope": "2H", "quadrupole_coupling_size_MHz": 0.192, "highest_NQR_line_MHz": 0.145}, "H2": {"Vzz_1e21_V_per_m2": 2.77, "asymmetry": 0.03, "isotope": "2H", "quadrupole_coupling_size_MHz": 0.192, "highest_NQR_line_MHz": 0.145}, "H3": {"Vzz_1e21_V_per_m2": 2.66, "asymmetry": 0.01, "isotope": "2H", "quadrupole_coupling_size_MHz": 0.184, "highest_NQR_line_MHz": 0.138}, "H4": {"Vzz_1e21_V_per_m2": 2.7, "asymmetry": 0.01, "isotope": "2H", "quadrupole_coupling_size_MHz": 0.187, "highest_NQR_line_MHz": 0.141}, "H5": {"Vzz_1e21_V_per_m2": 2.72, "asymmetry": 0.01, "isotope": "2H", "quadrupole_coupling_size_MHz": 0.188, "highest_NQR_line_MHz": 0.141}, "H6": {"Vzz_1e21_V_per_m2": 2.75, "asymmetry": 0.04, "isotope": "2H", "quadrupole_coupling_size_MHz": 0.19, "highest_NQR_line_MHz": 0.144}, "H7": {"Vzz_1e21_V_per_m2": 2.72, "asymmetry": 0.01, "isotope": "2H", "quadrupole_coupling_size_MHz": 0.188, "highest_NQR_line_MHz": 0.142}, "H8": {"Vzz_1e21_V_per_m2": 2.76, "asymmetry": 0.02, "isotope": "2H", "quadrupole_coupling_size_MHz": 0.19, "highest_NQR_line_MHz": 0.144}, "H9": {"Vzz_1e21_V_per_m2": 2.73, "asymmetry": 0.02, "isotope": "2H", "quadrupole_coupling_size_MHz": 0.188, "highest_NQR_line_MHz": 0.142}, "H10": {"Vzz_1e21_V_per_m2": 2.45, "asymmetry": 0.03, "isotope": "2H", "quadrupole_coupling_size_MHz": 0.169, "highest_NQR_line_MHz": 0.128}, "H11": {"Vzz_1e21_V_per_m2": 2.78, "asymmetry": 0.02, "isotope": "2H", "quadrupole_coupling_size_MHz": 0.192, "highest_NQR_line_MHz": 0.145}, "O": {"Vzz_1e21_V_per_m2": -18.1, "asymmetry": 0.28, "isotope": "17O", "quadrupole_coupling_size_MHz": 11.2, "highest_NQR_line_MHz": 3.31}, "Cl1": {"Vzz_1e21_V_per_m2": 37.7, "asymmetry": 0.01, "Vzz_axis": "towards a neighbouring C", "isotope": "35Cl", "quadrupole_coupling_size_MHz": 74.5, "highest_NQR_line_MHz": 37.3}, "Cl2": {"Vzz_1e21_V_per_m2": 38.2, "asymmetry": 0.01, "Vzz_axis": "towards a neighbouring C", "isotope": "35Cl", "quadrupole_coupling_size_MHz": 75.4, "highest_NQR_line_MHz": 37.7}, "Cl3": {"Vzz_1e21_V_per_m2": 37.9, "asymmetry": 0.02, "Vzz_axis": "towards a neighbouring C", "isotope": "35Cl", "quadrupole_coupling_size_MHz": 75.0, "highest_NQR_line_MHz": 37.5}}}, "ground_state": {"method": "r²SCAN+rVV10", "program": "dft", "energy_above_hull_meV_per_atom": 155, "magnetic_order": "none"}, "notes_on_the_results": {"notes": ["By Löwdin's projections, Cl1's p orbital along the axis of Vzz holds 1.25 electrons, and the two across it 1.94 each on average; Cl2's p orbital along the axis of Vzz holds 1.24 electrons, and the two across it 1.94 each on average; Cl3's p orbital along the axis of Vzz holds 1.24 electrons, and the two across it 1.94 each on average. These counts move charge from anions to cations, so they compare only between sites with like neighbours, and to about 0.03 electron. In our tests such counts followed large changes of a gradient, but not always those of about 10%.", "The remaining notes are on the crystal's structure and ground state.", "Its volume ends 8% smaller than in the measured structure from which it began. The calculation leaves out thermal and zero-point expansion."]}, "run_times": {"this_property": ["r²SCAN+rVV10 single point with electric field gradients (44 atoms, 96 k-points): 27 s on 16 vCPUs (Intel Xeon).", "r²SCAN+rVV10 single point (44 atoms, 96 k-points): 38 s on 16 vCPUs (Intel Xeon).", "Together these used 17 vCPU-minutes."]}}